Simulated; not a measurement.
{"series": "Exchange of Me in SiMe2(NMe2)2 with a co-reactant, in the gas", "what_changes": "the co-reactant", "about": "These values are gathered from the members' own records, and the series may have further members that aren't given here. A pair of members is compared in the methods that have both. The methods disagree on it if two put it in opposite orders, each by more than any stated margin, and it's otherwise too close to tell if one is within that margin. Signs are counted likewise. A percentage is null where the mean size is within the margin. Agreement between methods doesn't show that they're right.", "quantities": [{"quantity": "the reaction's enthalpy at 298 K, in kJ/mol", "methods_and_checks": ["Single points, in Gaussian bases, on PBE0-D3(BJ) structures, with shared vibrational and spin–orbit terms. CCSD(T) is in a triple-zeta basis, with MP2's correction to quadruple zeta. A member may never have been made. The check that follows covers only the members that are marked as within it. On 30 measured exchange enthalpies (nearly all the mean, per ligand, of replacing all of a centre's halides, methyls or hydrides with HF or water), ωB97M-V is off by a mean of 5 kJ/mol (11%), and passes the marks that were set beforehand."], "members": [{"member": "HF, which leaves F on the centre and gives H–Me", "note": "It's within the check.", "ωB97M-V": -165.2, "PBE0-D3(BJ)": -156.1, "r²SCAN-D4": -170.7, "ωB97M(2)": -165.4, "CCSD(T)": -165.9}, {"member": "NH3, which leaves NH2 on the centre and gives H–Me", "note": "It's within the check.", "ωB97M-V": -66.4, "PBE0-D3(BJ)": -62.3, "r²SCAN-D4": -67.6, "ωB97M(2)": -67.4, "CCSD(T)": -67.8}, {"member": "H2O, which leaves OH on the centre and gives H–Me", "note": "It's within the check.", "ωB97M-V": -114.8, "PBE0-D3(BJ)": -107.9, "r²SCAN-D4": -118.6, "ωB97M(2)": -115.9, "CCSD(T)": -116.4}], "agreement": {"margin": 4.0, "all methods": {"on_each_member's_sign": {"agree": 3, "disagree": 0}, "on_each_pair's_order": {"agree": 3, "disagree": 0}}, "PBE0-D3(BJ) against ωB97M-V": {"on_each_member's_sign": {"agree": 3, "disagree": 0}, "on_each_pair's_order": {"agree": 3, "disagree": 0}, "mean_difference": 6.7, "mean_absolute_difference_as_percent_of_the_mean_size": 5.8, "mean_absolute_difference_in_changes_between_members_as_percent_of_their_mean_size": 5.1}, "r²SCAN-D4 against ωB97M-V": {"on_each_member's_sign": {"agree": 3, "disagree": 0}, "on_each_pair's_order": {"agree": 3, "disagree": 0}, "mean_difference": -3.5, "mean_absolute_difference_as_percent_of_the_mean_size": 3.0, "mean_absolute_difference_in_changes_between_members_as_percent_of_their_mean_size": 4.4}, "ωB97M(2) against ωB97M-V": {"on_each_member's_sign": {"agree": 3, "disagree": 0}, "on_each_pair's_order": {"agree": 3, "disagree": 0}, "mean_difference": -0.767, "mean_absolute_difference_as_percent_of_the_mean_size": 0.7, "mean_absolute_difference_in_changes_between_members_as_percent_of_their_mean_size": 0.9}, "CCSD(T) against ωB97M-V": {"on_each_member's_sign": {"agree": 3, "disagree": 0}, "on_each_pair's_order": {"agree": 3, "disagree": 0}, "mean_difference": -1.23, "mean_absolute_difference_as_percent_of_the_mean_size": 1.1, "mean_absolute_difference_in_changes_between_members_as_percent_of_their_mean_size": 0.9}}}, {"quantity": "the saddle point's enthalpy over the separate reactants at 298 K, in kJ/mol", "methods_and_checks": ["Single points, in Gaussian bases, on PBE0-D3(BJ) structures, with shared vibrational and spin–orbit terms. CCSD(T) is in a triple-zeta basis, with MP2's correction to quadruple zeta. A member may never have been made. The check that follows covers only the members that are marked as within it. A check on 9 measured activation energies (of β-hydride elimination from alkyls of B, Al and Ga, and of the decay of SiH4, Si2H6 and GeH4) missed its marks, as only 5 gave a saddle in PBE0. With ωB97M-V added for such saddles, 9 of the same cases give one, and ωB97M-V is off by a mean of 10 kJ/mol (6.3%), and most on Si2H6, whose saddle lies under its products. Its changes between like molecules are 83% off, and too few are clear for a verdict. Any complex of the two reactants isn't calculated here. Where a Lewis acid meets a base such as NH3 or H2O, the barrier from their complex can be higher by 100 kJ/mol or more."], "members": [{"member": "HF, which leaves F on the centre and gives H–Me", "ωB97M-V": 130.6, "PBE0-D3(BJ)": 128.5, "r²SCAN-D4": 114.6, "ωB97M(2)": 138.0, "CCSD(T)": 143.7}, {"member": "NH3, which leaves NH2 on the centre and gives H–Me", "ωB97M-V": 215.3, "PBE0-D3(BJ)": 207.3, "r²SCAN-D4": 205.0, "ωB97M(2)": 221.2, "CCSD(T)": 220.7}, {"member": "H2O, which leaves OH on the centre and gives H–Me", "ωB97M-V": 186.0, "PBE0-D3(BJ)": 179.9, "r²SCAN-D4": 169.9, "ωB97M(2)": 191.8, "CCSD(T)": 192.9}], "agreement": {"margin": 4.0, "all methods": {"on_each_member's_sign": {"agree": 3, "disagree": 0}, "on_each_pair's_order": {"agree": 3, "disagree": 0}}, "PBE0-D3(BJ) against ωB97M-V": {"on_each_member's_sign": {"agree": 3, "disagree": 0}, "on_each_pair's_order": {"agree": 3, "disagree": 0}, "mean_difference": -5.4, "mean_absolute_difference_as_percent_of_the_mean_size": 3.0, "mean_absolute_difference_in_changes_between_members_as_percent_of_their_mean_size": 7.0}, "r²SCAN-D4 against ωB97M-V": {"on_each_member's_sign": {"agree": 3, "disagree": 0}, "on_each_pair's_order": {"agree": 3, "disagree": 0}, "mean_difference": -14.1, "mean_absolute_difference_as_percent_of_the_mean_size": 8.0, "mean_absolute_difference_in_changes_between_members_as_percent_of_their_mean_size": 6.8}, "ωB97M(2) against ωB97M-V": {"on_each_member's_sign": {"agree": 3, "disagree": 0}, "on_each_pair's_order": {"agree": 3, "disagree": 0}, "mean_difference": 6.37, "mean_absolute_difference_as_percent_of_the_mean_size": 3.6, "mean_absolute_difference_in_changes_between_members_as_percent_of_their_mean_size": 1.9}, "CCSD(T) against ωB97M-V": {"on_each_member's_sign": {"agree": 3, "disagree": 0}, "on_each_pair's_order": {"agree": 3, "disagree": 0}, "mean_difference": 8.47, "mean_absolute_difference_as_percent_of_the_mean_size": 4.8, "mean_absolute_difference_in_changes_between_members_as_percent_of_their_mean_size": 9.1}}}]}